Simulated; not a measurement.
{"formula": "C16H18RuS2", "space_group": "P-1", "property": "relaxed structure and formation energy", "method": {"name": "r²SCAN+rVV10", "program": "dft", "known_error": "On molecular and organic crystals with hydrogen in our tests, none with a Hubbard U, it put 14 formation energies 0.1 eV per atom below their measured enthalpies, and made volumes 5% too small, on average. Its competing phases and elements may have used any of our builds. Put on one zero, their energies agreed within 0.13 meV per atom in nine of ten, but about one magnetic run in fifty ended in another state."}, "notes": ["The hull is built from a list of measured and predicted phases of these elements, in the same method. Most of those were relaxed by a learned potential and then loosely by DFT, which in a few left the potential's cell as it was.", "In our tests the cohesive energies of 22 transition metals missed by 0.4 eV per atom on average, and a compound carries its elements' errors in proportion.", "The formation energy leaves out zero-point energy, which matters with so much hydrogen.", "The cohesive energy is relative to free atoms, and not to free molecules.", "An organic compound can lie far above the hull and still keep, since its bonds change only over high barriers.", "The groups are judged by their atoms' distances, and leave out bonds to metals.", "A label such as C1 counts that element's sites, in the structure's order.", "Our list of phases has no other structure of this formula, so none was compared.", "In a crystal of molecules, the gap in r²SCAN+rVV10 was typically 35 to 45% narrower than by G₀W₀ in our tests."], "structure": {"cell": {"a": 8.05, "b": 9.519, "c": 10.113, "alpha": 65.75, "beta": 83.82, "gamma": 76.96}, "sites": [["Ru", "2i", 0.086, 0.3922, 0.3889], ["C", "2i", 0.0188, 0.6815, 0.7608], ["C", "2i", 0.0416, 0.5137, 0.8233], ["C", "2i", 0.0564, 0.8353, 0.2958], ["C", "2i", 0.0766, 0.9639, 0.1665], ["C", "2i", 0.1022, 0.5548, 0.1579], ["C", "2i", 0.1438, 0.2249, 0.2837], ["C", "2i", 0.2014, 0.7184, 0.3545], ["C", "2i", 0.2144, 0.4115, 0.8638], ["C", "2i", 0.2369, 0.9798, 0.1035], ["C", "2i", 0.2659, 0.4578, 0.2028], ["C", "2i", 0.2911, 0.2923, 0.2629], ["C", "2i", 0.3628, 0.737, 0.2934], ["C", "2i", 0.3814, 0.869, 0.1687], ["C", "2i", 0.4275, 0.7871, 0.8392], ["C", "2i", 0.4444, 0.7804, 0.5905], ["C", "2i", 0.4664, 0.1901, 0.3006], ["H", "2i", 0.0347, 0.9476, 0.8838], ["H", "2i", 0.0864, 0.6815, 0.117], ["H", "2i", 0.1281, 0.7363, 0.7408], ["H", "2i", 0.157, 0.0985, 0.3391], ["H", "2i", 0.2258, 0.3574, 0.9817], ["H", "2i", 0.234, 0.3188, 0.8231], ["H", "2i", 0.2483, 0.0806, 0.0035], ["H", "2i", 0.3147, 0.4789, 0.8181], ["H", "2i", 0.3054, 0.8699, 0.8146], ["H", "2i", 0.3197, 0.8593, 0.5642], ["H", "2i", 0.3721, 0.5141, 0.1938], ["H", "2i", 0.4036, 0.6672, 0.8916], ["H", "2i", 0.4244, 0.6596, 0.6322], ["H", "2i", 0.4502, 0.0678, 0.3494], ["H", "2i", 0.4737, 0.6478, 0.3445], ["H", "2i", 0.4805, 0.1996, 0.5097], ["H", "2i", 0.5075, 0.8847, 0.1234], ["H", "2i", 0.4919, 0.8083, 0.9168], ["S", "2i", 0.144, 0.1803, 0.6203], ["S", "2i", 0.1773, 0.5397, 0.5015]], "relaxed_in": "r²SCAN+rVV10", "before_relaxation": {"source": "a measured one from the Crystallography Open Database", "space_group": "P-1", "cell": {"a": 8.237, "b": 9.813, "c": 10.237, "alpha": 65.42, "beta": 82.57, "gamma": 76.34}, "sites": [["Ru", "2i", 0.0867, 0.3954, 0.3896], ["C", "2i", 0.0118, 0.6734, 0.7588], ["C", "2i", 0.034, 0.5103, 0.8219], ["C", "2i", 0.061, 0.8274, 0.2998], ["C", "2i", 0.0841, 0.9543, 0.1756], ["C", "2i", 0.1079, 0.5519, 0.1614], ["C", "2i", 0.1449, 0.2336, 0.2852], ["C", "2i", 0.1993, 0.7127, 0.3559], ["C", "2i", 0.2007, 0.4113, 0.8636], ["C", "2i", 0.2405, 0.9673, 0.1148], ["C", "2i", 0.2665, 0.4557, 0.2059], ["C", "2i", 0.2901, 0.2954, 0.2659], ["C", "2i", 0.3606, 0.7277, 0.2971], ["C", "2i", 0.381, 0.8571, 0.1773], ["C", "2i", 0.435, 0.7936, 0.8317], ["C", "2i", 0.4502, 0.7742, 0.5931], ["C", "2i", 0.4597, 0.1942, 0.3057], ["H", "2i", 0.0074, 0.9692, 0.8664], ["H", "2i", 0.0981, 0.6576, 0.1206], ["H", "2i", 0.1032, 0.7184, 0.7468], ["H", "2i", 0.1544, 0.128, 0.3285], ["H", "2i", 0.1976, 0.3467, 0.9642], ["H", "2i", 0.2308, 0.349, 0.8091], ["H", "2i", 0.2534, 0.0512, 0.0301], ["H", "2i", 0.2818, 0.4739, 0.8444], ["H", "2i", 0.3269, 0.8589, 0.8072], ["H", "2i", 0.3439, 0.8435, 0.5717], ["H", "2i", 0.3578, 0.5005, 0.1949], ["H", "2i", 0.4224, 0.6897, 0.8852], ["H", "2i", 0.4335, 0.6708, 0.6377], ["H", "2i", 0.4437, 0.0884, 0.3547], ["H", "2i", 0.4525, 0.6513, 0.3383], ["H", "2i", 0.4838, 0.2116, 0.4943], ["H", "2i", 0.4874, 0.8708, 0.1386], ["H", "2i", 0.4896, 0.8247, 0.8891], ["S", "2i", 0.1395, 0.1888, 0.6188], ["S", "2i", 0.1729, 0.5372, 0.5014]]}}, "values": {"formation_energy_eV_per_atom": -0.06, "energy_above_hull_meV_per_atom": 157, "cohesive_energy_eV_per_atom": 4.88, "band_gap_eV": 2.03, "gap_is_direct": false, "least_direct_gap_eV": 2.07, "density_g_per_cm3": 1.81, "volume_Å3_per_atom": 9.3, "magnetic_order": "none", "covalent_groups_of_non_metals_per_formula_unit": {"C10H14": 1, "C6H4S2": 1}, "dimensions_of_bonding": 0, "is_polar": false, "nearest_neighbours_Å": {"C–H": 1.08, "C–C": 1.39, "C–S": 1.75, "Ru–C": 2.2}, "neighbours": {"Ru": "6 C at 2.20 to 2.26 Å and 3 S (1 at 2.37, 1 at 2.39 and 1 at 2.40 Å)", "C1, C5, C6 and C10": "1 H at 1.08 Å, 2 C at 1.41 to 1.43 Å (C–C–C 120 to 122°) and 1 Ru at 2.20 to 2.22 Å", "C2 and C11": "3 C at 1.41 to 1.51 Å and 1 Ru at 2.22 to 2.26 Å", "C3 and C7": "2 C at 1.39 to 1.40 Å (118 to 121° apart) and 1 S at 1.75 to 1.78 Å", "C4, C9, C12 and C13": "1 H at 1.08 to 1.09 Å and 2 C at 1.39 to 1.40 Å (C–C–C 119 to 121°)", "C8, C14 and C15": "3 H at 1.09 to 1.10 Å and 1 C at 1.49 to 1.53 Å", "C16": "1 H at 1.09 Å and 3 C (1 at 1.51, 1 at 1.52 and 1 at 1.53 Å)", "H1, H2, H3, H4, H5, H6, H7, H8, H9, H10, H11, H12, H13, H14, H15, H16, H17 and H18": "1 C at 1.08 to 1.10 Å", "S1": "1 C at 1.75 Å and 1 Ru at 2.39 Å (C–S–Ru 104°)", "S2": "1 C at 1.78 Å and 2 Ru at 2.37 and 2.40 Å"}, "shortest_distances_of_other_pairs_Å": {"Ru–Ru": 3.61}, "lowest_mixture_of_other_formulas": [{"formula": "CH4", "space_group": "I-43m", "share_of_atoms": 0.608, "formation_energy_eV_per_atom": -0.258, "structure_is_from": "the Materials Project"}, {"formula": "C", "share_of_atoms": 0.311}, {"formula": "RuS2", "space_group": "Pa-3", "share_of_atoms": 0.081, "formation_energy_eV_per_atom": -0.74, "structure_is_from": "the Materials Project"}], "energy_above_that_mixture_meV_per_atom": 157}, "measured": ["Measured at an unlisted temperature: a = 8.237 Å, b = 9.813 Å, c = 10.237 Å, α = 65.42°, β = 82.57° and γ = 76.34° (Cabeza et al., Acta Crystallographica E, 2002; COD 2201084). The relaxed volume is 5.8% smaller. In the measured cell, the relaxed fractional coordinates put every atom but H within 0.13 Å of its measured place, and every H within 0.37 Å. A measured place of H is often rough, above all where it was found with X-rays, which hardly see H and put it too near the atom that it is bonded to."], "notes_on_the_results": {"notes": ["DFT reaches this structure both by itself and after a learned potential has taken the relaxation's first steps. No distortion of lower symmetry was looked for, except any that an order of spins or orbitals brings, so the crystal may be unstable against one.", "Its volume ends 6% smaller than in the measured structure from which it began. The calculation leaves out thermal and zero-point expansion.", "Through its 3 S, Ru shares an edge with 1 Ru. That count leaves out C.", "The strongest bonds, judged by their lengths, form separate Ru₂C₃₂H₃₆S₄ groups, and the shortest contact between those is H–H at 2.22 Å. Between atoms other than H it is C–C at 3.32 Å.", "The formation energy is relative to hcp Ru, graphite, H₂ molecules and orthorhombic S₈.", "No moments survive from a start with parallel spins.", "The band gap is indirect, from the zone-boundary point k = (0, 0.5, 0.5) to Γ. The least direct gap lies at Γ. Here k is in the reciprocal axes of the conventional cell."]}, "run_times": {"relaxation_and_ground_state": ["The learned potential PET-MAD, first guess at the structure, which DFT may not use (74 atoms): 63 s on 4 vCPUs (AMD EPYC).", "r²SCAN+rVV10 single point, 2 runs (74 atoms, spin-polarised): 11 s (18 k-points) and 12 s (12 k-points) on 16 vCPUs (AMD EPYC).", "r²SCAN+rVV10 relaxation, 4 runs (74 atoms): from 9 s (18 k-points, 2 steps) to 38 s (60 k-points, 2 steps) on 16 vCPUs, summing to 89 s.", "r²SCAN+rVV10 single point with band energies, 2 runs (74 atoms, 18 k-points): 25 s (bands at 14 k-points) and 72 s (bands at 68 k-points) on 16 vCPUs (Intel Xeon).", "Together these used 60 vCPU-minutes."]}}